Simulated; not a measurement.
{"formula": "LuNi2O4", "space_group": "Fd-3m", "property": "magnetocrystalline anisotropy and orbital moments", "method": {"name": "r²SCAN with spin–orbit coupling, by second variation with a local stand-in for r²SCAN's exchange–correlation kernel in the spins' response", "program": "dft", "known_error": "On 20 ferromagnetic metals in our tests, given their measured structures and orders, it had the measured easy direction for 15 and the anisotropy constant within a factor of two for 10, but another order can reverse its sign."}, "notes": ["The finest k-mesh has 216 points, with 95 empty bands and a smearing of 0.1 eV.", "By its cubic symmetry the crystal has no anisotropy of second order.", "The remaining notes are on the crystal's structure and ground state.", "r²SCAN+U can choose the wrong magnetic order, or give one to a crystal that really has none."], "caution": "The crystal's structure or ground state is in some doubt; see the notes after the results.", "structure": {"origin_choice": 2, "cell": {"a": 8.598}, "sites": [["Lu", "8a", 0.125, 0.125, 0.125], ["Ni", "16d", 0.5, 0.5, 0.5], ["O", "32e", 0.2644, 0.2644, 0.2644]], "relaxed_in": "r²SCAN+U (U = 2.4 eV on Ni)", "starting_structure": "a calculated one from the Open Quantum Materials Database"}, "values": {"anisotropy_constant_MJ_per_m3": null}, "ground_state": {"method": "r²SCAN+U", "program": "dft", "energy_above_hull_meV_per_atom": 154, "magnetic_order": "ferromagnetic"}, "notes_on_the_results": {"notes": ["None of the figures below is given as a value, since it is an oxide or a halide that comes out as a metal, which is often false and then spoils the anisotropy.", "Spin–orbit coupling is added to the collinear state by second variation. In r²SCAN the spin moments within atomic spheres are Ni 1.34, O 0.04 μB. This calculation leaves out the U, so its moments and gap differ from the ground state's. The net spin moment gives μ₀M = 0.44 T.", "Orbital moments within atomic spheres, in second variation, with the spins along a, and positive where parallel to the atom's spin: Lu −0.007; Ni 0.056 μB.", "The remaining notes are on the crystal's structure and ground state.", "The crystal comes out as a metal with its U, which suits insulators: a U favours moments, and an order of charges or orbitals that would open a gap can be missed."]}, "run_times": {"this_property": ["r²SCAN single point with force-theorem magnetic anisotropy (14 atoms, 6×6×6 k-mesh, spin-polarised): 57 s on 4 vCPUs (AMD EPYC)."]}}